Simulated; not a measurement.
{"formula": "PbV6O11", "space_group": "C2/m", "property": "plasma frequency and Fermi velocity", "method": {"name": "r²SCAN+U (U = 1 eV on V)", "program": "The DFT code and BoltzTraP2 26.3.1", "known_error": "In our tests on 28 metals, its plasma frequencies missed the measured ones by 13% in the median and were mostly too high, most of all in the magnets Fe and FeSn, at 1.7 and 2.6 times the measured."}, "notes": ["BoltzTraP2 interpolated the bands from 3127 irreducible k-points. The sums over the Fermi surface are at 300 K, without spin–orbit coupling. The plasma frequency is Drude's, unscreened. All electrons are taken to have one mean free path λ, which isn't calculated. Correlations that make electrons heavier are left out.", "These figures depend on the U, and this method can leave a real Mott insulator metallic.", "These are the figures of the magnetic order that is given, and can change much with that order.", "The remaining notes are on the crystal's structure and ground state.", "r²SCAN+U can choose the wrong magnetic order, or give one to a crystal that really has none.", "With a U, an order of the d orbitals can distort a crystal far more than it really does."], "caution": "Some of these results are doubtful; see the notes after them.", "structure": {"cell": {"a": 10.124, "b": 5.8, "c": 13.184, "beta": 90.24}, "sites": [["Pb", "4i", 0.1833, 0, 0.2494], ["V", "2a", 0, 0, 0], ["V", "2c", 0, 0, 0.5], ["V", "4e", 0.25, 0.25, 0], ["V", "4f", 0.25, 0.25, 0.5], ["V", "4i", 0.1636, 0, 0.7498], ["V", "4i", 0.4954, 0, 0.8531], ["V", "4i", 0.4968, 0, 0.6468], ["O", "4i", 0.1614, 0, 0.5852], ["O", "4i", 0.1712, 0, 0.915], ["O", "4i", 0.3241, 0, 0.4204], ["O", "4i", 0.3261, 0, 0.078], ["O", "4i", 0.3461, 0, 0.7484], ["O", "8j", 0.0752, 0.2837, 0.7509], ["O", "8j", 0.0847, 0.2375, 0.4215], ["O", "8j", 0.0894, 0.242, 0.0796]], "relaxed_in": "r²SCAN+U (U = 1 eV on V)", "starting_structure": "a calculated one from the Materials Project"}, "values": {"plasma_frequency_eV": 0.35, "rms_fermi_velocity_1e5_m_per_s": 0.95, "resistivity_times_mean_free_path_1e-16_ohm_m2": 412, "lowest_plasma_frequency_eV": 0.04, "highest_plasma_frequency_eV": 0.58, "resistivity_times_mean_free_path_along_best_axis_1e-16_ohm_m2": 154, "resistivity_times_mean_free_path_along_worst_axis_1e-16_ohm_m2": null, "spin_polarisation_of_current_percent": 100}, "ground_state": {"method": "r²SCAN+U", "program": "dft", "energy_above_hull_meV_per_atom": 10, "magnetic_order": "ferromagnetic"}, "notes_on_the_results": {"notes": ["The plasma frequency is 0.58 eV along b, 0.17 along a and 0.04 along c, with a root mean square of 0.35.", "The resistivity times λ is 154 × 10⁻¹⁶ Ω m² along b, 1400 along a and 18000 along c, with a harmonic mean of 412. A product of over 999 isn't given as a value, since it is only rough, and the k-mesh's noise can make it far too low.", "The mean plasma frequency is 0.35 eV for the majority spin and 0.00 eV for the minority spin, which add in squares. In these sums the two spins have 0.06 and 0.00 states per eV and atom. With one relaxation time, the current's spin polarisation is 100%, in favour of the majority spin.", "A plasma frequency under 0.2 eV may be mostly the k-mesh's noise.", "In this method it has few carriers, whose number rests on a slight overlap of the bands, so these figures are only rough.", "The remaining notes are on the crystal's structure and ground state.", "The crystal's relaxation began in space group P6_3/mmc with 36 atoms in the primitive cell, and didn't keep that symmetry.", "The crystal comes out as a metal with its U, which suits insulators: a U favours moments, and an order of charges or orbitals that would open a gap can be missed."]}, "run_times": {"this_property": ["r²SCAN+U single point with band energies, 20 runs (36 atoms, 243 k-points, spin-polarised): from 72 s (bands at 57 k-points) to 3.7 min (bands at 372 k-points) on 16 vCPUs (AMD EPYC), summing to 50 min.", "BoltzTraP2, band interpolation and Boltzmann transport, 5 runs (36 atoms, 14 bands): from 5 s (57 irreducible k-points) to 72 s (3,127 irreducible k-points) on 4 vCPUs (AMD EPYC), summing to 96 s.", "Together these used 13 vCPU-hours."]}}